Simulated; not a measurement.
{"series": "TiI* → Ti* + I* on Al₃Ti(110)", "what_changes": "the layer that covers the face", "about": "These values are gathered from the members' own records, and the series may have further members that aren't given here. A pair of members is compared in the methods that have both. The methods disagree on it if two put it in opposite orders, each by more than any stated margin, and it's otherwise too close to tell if one is within that margin. Signs are counted likewise. A percentage is null where the mean size is within the margin. Agreement between methods doesn't show that they're right.", "quantities": [{"quantity": "the top above the reactants, in eV", "methods_and_checks": ["Plane-wave PAW DFT. rev-vdW-DF2 made the structures and vibrations, from starts that learned potentials proposed, and r²SCAN+rVV10, optB88-vdW and RPBE are single points on those structures. optB88-vdW is close kin to rev-vdW-DF2, so their agreement shows little. RPBE has no dispersion, so it binds large fragments too weakly, to the slab and to each other. A star marks what is adsorbed. Energies are electronic, with no zero-point energy unless they say so. PET-MAD ran with D3 dispersion. A covered cell keeps its whole layer, and no barrier to getting through that is counted. Against 15 barriers of small molecules on Ru, Rh, Ir and NiAl, derived from measurements (three are those of functionals that match molecular beams, one of them RPBE), the mean absolute error was 0.41 eV (46% of the mean size) in rev-vdW-DF2, 0.50 (55%) in r²SCAN+rVV10, 0.35 (39%) in optB88-vdW and 0.16 (18%) in RPBE. On average rev-vdW-DF2 put the 7 from the gas 0.56 eV (77%) too low, the 5 splittings on the surface 0.29 eV (31%) too low and the 3 recombinations 0.28 eV (22%) too high. In rev-vdW-DF2, 29 differences between them of over 0.2 eV (0.87 on average) were 58% off, and 86% had the right sign. So rev-vdW-DF2 missed our pass mark (0.2 eV and 25%, with differences under 50% off and 85% right in sign). RPBE met it. Trends between faces are barely tested. No measured case had a halogen, a precursor or a large ligand, or was on Mo or a silicide. That check is of clean faces. Among spectators only two values were checked, water's binding among O on Ru and CO's barrier to burning among O on Rh (with 0.44 of a layer, against the measured 0.5), and the mean absolute error was 0.18 eV (20% of the mean size) in rev-vdW-DF2, 0.33 (37%) in r²SCAN+rVV10, 0.18 (21%) in optB88-vdW and 0.27 (30%) in RPBE. These are too few for a pass."], "members": [{"member": "none", "rev-vdW-DF2": 0.85, "r²SCAN+rVV10": 0.98, "optB88-vdW": 0.83, "RPBE": 0.95}, {"member": "C*, 15 in the cell, or 10.7 a nm²", "note": "Its own record lists doubts. ", "rev-vdW-DF2": 0.26, "r²SCAN+rVV10": 0.26, "optB88-vdW": 0.23, "RPBE": 0.23}], "agreement": {"margin": 0.05, "all methods but RPBE": {"on_each_member's_sign": {"agree": 2, "disagree": 0}, "on_each_pair's_order": {"agree": 1, "disagree": 0}}, "all methods": {"on_each_member's_sign": {"agree": 2, "disagree": 0}, "on_each_pair's_order": {"agree": 1, "disagree": 0}}, "r²SCAN+rVV10 against rev-vdW-DF2": {"on_each_member's_sign": {"agree": 2, "disagree": 0}, "on_each_pair's_order": {"agree": 1, "disagree": 0}, "mean_difference": 0.065, "mean_absolute_difference_as_percent_of_the_mean_size": 11.7, "mean_absolute_difference_in_changes_between_members_as_percent_of_their_mean_size": 22.0}, "optB88-vdW against rev-vdW-DF2": {"on_each_member's_sign": {"agree": 2, "disagree": 0}, "on_each_pair's_order": {"agree": 1, "disagree": 0}, "mean_difference": -0.025, "mean_absolute_difference_as_percent_of_the_mean_size": 4.5, "mean_absolute_difference_in_changes_between_members_as_percent_of_their_mean_size": 1.7}, "RPBE against rev-vdW-DF2": {"on_each_member's_sign": {"agree": 2, "disagree": 0}, "on_each_pair's_order": {"agree": 1, "disagree": 0}, "mean_difference": 0.035, "mean_absolute_difference_as_percent_of_the_mean_size": 11.7, "mean_absolute_difference_in_changes_between_members_as_percent_of_their_mean_size": 22.0}}}]}